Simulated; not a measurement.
{"material": "amorphous Ti₆₄Y₃₆ oxide", "nominal_atomic_percent": {"O": 64.54, "Ti": 22.7, "Y": 12.77}, "how_its_cells_were_made": "The learned potential PET-MAD-S 1.6 cooled 6 melts of about 100 atoms (starting temperature 3000 to 3700 K) at 67 to 220 K/ps, with its pressure corrected to DFT's, to 45% of their starting temperature, and then to 300 K in a few ps. VASP, in r²SCAN+rVV10 without spin, then relaxed each glass's atoms and volume at 0 K. Springs kept the hot anions from pairing. So fast a quench leaves more disorder than a real glass has, and the composition may really crystallise or unmix.", "cell": "Number 1 of 6. One cell's values scatter about the glass's.", "atoms_in_the_cell": {"O": 62, "Ti": 22, "Y": 12}, "structure": {"method": "A learned potential's quench, last relaxed in r²SCAN+rVV10 by our DFT code.", "cubic_cell_side_angstrom": 10.432, "positions_angstrom": {"O": [[8.8, 0.85, 1.91], [6.56, 5.84, 6.64], [10.25, 1.43, 8.48], [4.17, 6.7, 5.98], [7.91, 1.59, 9.46], [2.52, 1.16, 8.71], [6.81, 3.95, 10.06], [3.9, 4.88, 4.03], [8.98, 5.09, 3.46], [8.66, 7.31, 7.02], [3.3, 4.58, 9.34], [9.36, 6.15, 0.97], [2.75, 2.14, 4.5], [2.09, 5.99, 1.35], [8.97, 3.63, 1.33], [4.41, 9.1, 1.7], [3.69, 1.37, 2.09], [7.23, 9.02, 8.74], [1.59, 8.92, 8.3], [5.09, 7.07, 8.47], [2.04, 10.22, 3.7], [4.62, 6.65, 1.11], [6.28, 8.53, 6.22], [1.09, 4.45, 4.46], [7.4, 3.49, 6.98], [10.24, 7.75, 2.67], [9.89, 9.96, 4.25], [0.27, 2.03, 3.7], [4.63, 9.96, 4.34], [7.34, 0.25, 4.3], [8.09, 2.68, 4.16], [1.25, 0.9, 1.1], [9.91, 3.12, 6.3], [9.8, 9.47, 7.44], [2.48, 7.6, 3.6], [2.16, 3.33, 2.28], [4.94, 2.49, 9.02], [9.56, 9.94, 10.1], [8.04, 0.9, 6.98], [1.08, 3.82, 0.12], [4.73, 3.88, 6.63], [4.48, 4.11, 1.66], [4.32, 1.24, 6.52], [8.16, 7.33, 4.37], [7.36, 6.32, 9.32], [5.28, 2.2, 3.93], [5.33, 7.16, 3.69], [6.62, 2.43, 1.7], [1.48, 0.72, 6.17], [4.01, 9.07, 9.27], [3.42, 9.07, 6.28], [0.68, 7.97, 5.5], [2.2, 6.66, 7.63], [1.99, 8.7, 0.92], [9.31, 4.01, 9.0], [7.5, 8.23, 1.63], [7.01, 5.51, 1.85], [5.7, 0.37, 0.28], [2.12, 3.38, 6.95], [6.45, 4.65, 4.16], [0.16, 5.77, 6.65], [0.02, 6.77, 9.1]], "Ti": [[3.47, 8.03, 7.89], [6.33, 2.07, 10.33], [2.79, 4.44, 0.67], [8.98, 1.04, 3.59], [0.23, 7.56, 7.51], [3.2, 0.3, 5.25], [7.67, 3.77, 2.76], [0.82, 8.73, 3.89], [3.57, 2.36, 7.75], [8.34, 6.99, 2.61], [6.97, 7.35, 7.74], [1.04, 0.19, 7.81], [8.33, 5.0, 10.26], [5.31, 5.68, 2.52], [4.89, 8.26, 5.11], [3.16, 7.74, 1.88], [5.22, 5.16, 5.46], [8.79, 2.59, 7.65], [1.08, 2.9, 5.34], [3.93, 3.11, 3.21], [8.54, 10.29, 8.68], [1.82, 1.42, 2.7]], "Y": [[5.79, 0.41, 2.57], [2.09, 6.16, 5.37], [8.39, 9.15, 5.6], [9.91, 1.89, 0.24], [10.39, 8.09, 0.43], [8.6, 5.33, 5.64], [6.43, 1.9, 5.73], [5.84, 8.34, 0.04], [3.24, 0.1, 0.23], [0.32, 4.75, 2.25], [5.48, 4.82, 8.6], [1.09, 4.77, 8.47]]}}, "density": {"method": "The volume that VASP's r²SCAN+rVV10 gave after the learned potential's quench.", "known_error": "It was 4% from the measured density (root mean square) in 45 oxide glasses and dense films.", "g_per_cm3": 4.55}, "thermal_conductivity": {"method": "Calculated by the harmonic theory of Allen and Feldman, in r²SCAN+rVV10 without spin, by our plane-wave PAW DFT code. That relaxed the cell's atoms again at its volume, to 0.003 eV/Å, and found its force constants by perturbation theory, at 500 eV and Γ. They were interpolated to 4×4×4 wavevectors, with the long-ranged forces of the Born charges. A mode's diffusivity sums its couplings to the others by the heat flux, and we gave that sum's delta function a Gaussian's standard deviation of 1.2 meV, which is four spacings of the lower half of the modes. The modes have Bose–Einstein statistics, and the structure is frozen at every temperature. Anharmonicity, the long free paths of sound waves, any electrons' heat and a film's interfaces are left out.", "known_error": "It usually reads low, and it failed its check on films. For about 55 bulk oxide glasses at room temperature, it gave a median 0.8 of the measured value, and 0.65 to 1.1 for eight in ten. About a quarter of those were measured as diffusivities, which we multiplied by our own heat capacities. For 19 oxide and nitride films the median was 0.8 too, but that range was 0.5 to 1.6, and it predicted the changes between one laboratory's films no better than assuming none. In–Zn and In–Ga–Zn oxides read 0.45 to 0.75, and no oxide of Hf or Zr could be checked. Other temperatures are nearly unchecked, and the cold values can be much lower still, as Si₃N₄'s was at 100 K.", "cautions": ["Some of these results are doubtful; see the notes after them."], "at_300_k_w_per_m_k": 1.12, "along_x_y_and_z_at_300_k_w_per_m_k": [1.17, 1.14, 1.06], "by_temperature_w_per_m_k": {"100 K": 0.518, "150 K": 0.752, "200 K": 0.921, "250 K": 1.04, "300 K": 1.12, "400 K": 1.23, "500 K": 1.29, "600 K": 1.32}, "notes_on_the_results": {"cautions": ["In this cell, some interpolated modes away from Γ are imaginary, and are left out."]}}, "dielectric_response": {"method": "Perturbation theory in r²SCAN+rVV10 by our DFT code, on a shifted 2×2×2 mesh, with the ions' part from the harmonic modes at Γ. One soft mode can dominate that part in a cell.", "known_error": "These weren't themselves checked against measurements. In 356 oxide cells both constants were a median 2% above those of a method in VASP, whose static constant erred by about 25% against measured oxides. That one was 1.6 to 1.8 times too high for five of nine films with much La or Zr, and only 0.4 to 0.6 of the four highest measured constants, those of Nb₂O₅, SrTa₂O₆, LaLuO₃ and a bismuth borate.", "electronic_dielectric_constant": 5.0, "static_dielectric_constant": 26.6, "mean_born_charges_e": {"O": -2.58, "Ti": 5.05, "Y": 4.08}}, "notes_on_the_results": {"remarks": ["1 of the 6 melts showed Bragg peaks at first, and ended amorphous only when cooled again, faster."]}, "run_times": ["r²SCAN+rVV10 relaxation, perturbation theory with a field and Allen–Feldman sums in our DFT code (96 atoms): 461 s on 16 vCPUs (AMD EPYC)."]}